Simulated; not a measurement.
{"formula": "HoPO4", "space_group": "I4_1/amd", "property": "the elastic constants, and the bulk, shear and Young's moduli", "method": {"name": "small strains, starting from the crystal as relaxed in vdW-DF2", "program": "VASP 6.6.1", "run_in": "vdW-DF2", "as_run": ["VASP strained the relaxed crystal, in vdW-DF2."], "in_general": "The cell is strained slightly along each independent direction, its atoms are relaxed, and the elastic constants are read from the stresses, in the ground state's own method and magnetic order. The moduli are Hill's means for a dense polycrystal at 0 K. They say how a perfect crystal gives at first, and nothing of when it yields or breaks. Our DFT code, VASP or ABINIT gives the forces and stresses, and our own scripts fit the constants to them. Outside our DFT code they also relax the atoms, and they correct VASP's stress for its cutoff.", "caveats": ["Our PAW files hold the 4f electrons of Ho in the core, as those of a trivalent ion, so its 4f moments and levels are left out unless a method treats that shell by name."]}, "notes": ["VASP strained the relaxed crystal, in vdW-DF2."], "caution": "Some of these results are doubtful; see the notes after them.", "structure": {"origin_choice": 2, "cell": {"a": 6.996, "c": 6.154}, "sites": [["Ho", "4a", 0, 0.75, 0.125], ["P", "4b", 0, 0.25, 0.375], ["O", "16h", 0, 0.0755, 0.2155]], "relaxed_in": "vdW-DF2", "starting_structure": "a measured one from the Crystallography Open Database"}, "values": {"bulk_modulus_in_GPa": 137, "shear_modulus_in_GPa": 63, "Young's_modulus_in_GPa": 165}, "notes_on_the_results": {"notes": ["Elastic constants in GPa (atoms relaxed under strains of about 1%, x along a and y in the plane of a and b): C₁₁ = 259, C₁₂ = 25.3, C₁₃ = 90.0, C₃₃ = 340, C₄₄ = 71.8, C₆₆ = 19.2.", "A polycrystal, by Hill's mean: bulk modulus 137 GPa, shear modulus 63.4 GPa, Young's modulus 165 GPa, Poisson's ratio 0.30. The crystal is so anisotropic that the mean is only a rough guide, since Reuss's and Voigt's bounds put the shear modulus between 50.6 and 76.1 GPa."]}, "run_times": {"this_calculation": ["The learned potential PET-OMat, finite-difference Hessian to precondition DFT's relaxation, 4 runs (12 atoms): 8 to 11 s each on 4 vCPUs (AMD EPYC), summing to 37 s.", "VASP, vdW-DF2 relaxation in a fixed cell for the elastic constants, 4 runs (12 atoms, 5×5×5 k-mesh): from 1.9 min (2 steps) to 3.7 min (4 steps) on 16 vCPUs, summing to 10 min.", "Together these used 2.7 vCPU-hours."]}}